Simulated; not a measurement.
{"formula": "Ca4LaO(BO3)3", "space_group": "Cm", "property": "relaxed structure and ground state", "method": {"name": "revPBE", "program": "dft", "in_general": "The crystal is relaxed with density functional theory in a plane-wave PAW code, using revPBE, a GGA functional, with spin. DFT starts from a learned potential's guess (PET-MAD or PET-OMat) where that lies near the starting structure, and from the starting structure too where the guess goes far. A few collinear magnetic orders are tried wherever a moment survives, and the relaxation keeps the starting symmetry unless such an order lowers it. All this is at 0 K, for perfectly ordered crystals, without zero-point energy, spin–orbit coupling, a Hubbard U or long-range dispersion forces."}, "structure": {"cell": {"a": 8.277, "b": 16.371, "c": 3.689, "beta": 101.52}, "sites": [["Ca", "4b", 0, 0.1143, 0], ["Ca", "4b", 0.127, 0.3198, 0.3395], ["La", "2a", 0.3538, 0, 0.6703], ["B", "2a", 0.7394, 0, 0.3772], ["B", "4b", 0.3095, 0.1966, 0.7539], ["O", "2a", 0.1771, 0, 0.0865], ["O", "2a", 0.5669, 0, 0.2873], ["O", "4b", 0.157, 0.1698, 0.5578], ["O", "4b", 0.3192, 0.2719, 0.9319], ["O", "4b", 0.3238, 0.4259, 0.4218], ["O", "4b", 0.4507, 0.1486, 0.7659]], "relaxed_in": "revPBE", "starting_structure": "a measured one from the Crystallography Open Database", "before_relaxation": {"space_group": "Cm", "cell": {"a": 8.183, "b": 16.11, "c": 3.623, "beta": 101.36}, "sites": [["Ca", "4b", 0, 0.1138, 0], ["Ca", "4b", 0.124, 0.32, 0.3307], ["La", "2a", 0.3505, 0, 0.6651], ["B", "2a", 0.7419, 0, 0.3761], ["B", "4b", 0.3127, 0.1954, 0.7531], ["O", "2a", 0.1752, 0, 0.0811], ["O", "2a", 0.5707, 0, 0.2791], ["O", "4b", 0.1591, 0.1699, 0.5582], ["O", "4b", 0.3238, 0.2703, 0.9421], ["O", "4b", 0.3274, 0.4256, 0.4252], ["O", "4b", 0.454, 0.1478, 0.7587]]}}, "values": {"volume_Å3_per_atom": 13.6, "density_g_per_cm3": 3.33, "formation_energy_eV_per_atom": -2.845, "band_gap_eV": 4.36, "least_direct_gap_eV": 4.36, "magnetic_order": "none"}, "measured": ["Measured at an unlisted temperature: a = 8.183 Å, b = 16.110 Å, c = 3.623 Å and β = 101.36° (Zhurnal Neorganicheskoi Khimii 48, 5, 2003; COD 1510887). The relaxed volume is 4.6% larger. In the measured cell, the relaxed fractional coordinates put every atom within 0.06 Å of its measured place."], "notes_on_the_results": {"notes": ["Relaxed Ca₄LaO(BO₃)₃: space group Cm, 18 atoms in the primitive cell, 13.60 Å³ per atom, 3.33 g/cm³", "Neighbours: Ca1 has 6 O at 2.36 to 2.45 Å [CaO₆ octahedron, angles 80 to 99°]. Ca2 has 8 O (6 at 2.36 to 2.58 and 2 at 2.99 to 3.08 Å). La has 6 O at 2.32 to 2.59 Å [LaO₆ octahedron, uneven bonds, angles 75 to 104°; 2 more O at 3.21 Å]. B1 and B2 have 3 O at 1.39 to 1.40 Å. O1 has 2 La at 2.32 and 2.35 Å and 2 Ca at 2.36 Å. O2 has 1 B at 1.40 Å, 2 La at 2.47 and 2.59 Å and 2 Ca at 2.99 Å. O3 and O5 have 1 B at 1.39 Å and 3 Ca at 2.36 to 2.58 Å. O4 has 1 B at 1.39 Å and 4 Ca (3 at 2.37 to 2.56 and 1 at 3.08 Å). O6 has 1 B at 1.40 Å, 2 Ca at 2.37 and 2.41 Å and 1 La at 2.56 Å. The shortest Ca–B distance is 2.79 Å, Ca–Ca 3.67 Å, La–La 3.69 Å and Ca–La 3.87 Å.", "Formation energy: −2.845 eV per atom, from fcc Ca (space group Fm-3m), double hcp La (space group P6_3/mmc), α-rhombohedral B (space group R-3m) and O₂ molecules.", "Magnetism: no moments survive from a start with parallel spins.", "Band gap (revPBE): 4.36 eV, direct, at Γ."]}, "run_times": {"this_calculation": ["revPBE single point, 2 runs (18 atoms): 27 s (48 k-points, spin-polarised) and 40 s (180 k-points) on 4 vCPUs (Intel Xeon).", "revPBE relaxation (18 atoms, 48 k-points, 7 steps): 35 s on 4 vCPUs (Intel Xeon).", "revPBE single point with band energies (18 atoms, 40 k-points, bands at 94 k-points): 29 s on 16 vCPUs (AMD EPYC).", "revPBE single point with band energies (18 atoms, 40 k-points, bands at 5 k-points): 12 s on 4 vCPUs (Intel Xeon).", "Together these used 15 vCPU-minutes."]}}